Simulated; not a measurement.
{"formula": "TlSiF5", "space_group": "Imm2", "property": "relaxed structure and formation energy", "method": {"name": "r²SCAN", "program": "our DFT code", "known_error": "On oxides and halides in our tests, it missed measured formation enthalpies by 0.07 eV per atom and volumes by 1% on average. Its competing phases and elements may have used any of our builds. Put on one zero, their energies agreed within 0.13 meV per atom in nine of ten, but about one magnetic run in fifty ended in another state."}, "notes": ["A learned potential took the relaxation's first steps, and DFT finished it. No distortion of lower symmetry was looked for, except any that an order of spins or orbitals brings, so the crystal may be unstable against one.", "The values with spin–orbit coupling rest on a further run, with no atom moved. All the others leave it out. In our tests on six compounds, our DFT code and VASP differed by 0.01 eV per atom on average in the coupling's effect on the formation energy.", "The hull is built from a list of measured and predicted phases of these elements, in the same method. Most of those were relaxed by a learned potential and then loosely by DFT, which in a few left the potential's cell as it was.", "Without spin–orbit coupling, which lowers free atoms of Tl, Pb, Bi and Po, the cohesive energy is too high.", "A label such as F1 counts that element's sites, in the structure's order.", "The formation energy is relative to hcp Tl, diamond Si and F₂ molecules.", "Our list of phases has no other structure of this formula, so none was compared.", "Without spin–orbit coupling, the gap in r²SCAN of a halide of Tl or Pb is typically about 10% too narrow.", "With spin–orbit coupling a gap in r²SCAN is usually too narrow, so it needn't be nearer the real one than the gap without."], "structure": {"cell": {"a": 6.275, "b": 8.408, "c": 4.895}, "sites": [["Tl", "2a", 0, 0, 0], ["Si", "2b", 0, 0.5, 0.0177], ["F", "2b", 0, 0.5, 0.3475], ["F", "4c", 0.2329, 0, 0.5145], ["F", "4d", 0, 0.3306, 0.8613]], "relaxed_in": "r²SCAN", "before_relaxation": {"source": "a calculated one from the Alexandria database", "space_group": "Imm2", "cell": {"a": 6.478, "b": 8.563, "c": 4.953}, "sites": [["Tl", "2a", 0, 0, 0], ["Si", "2b", 0, 0.5, 0.0205], ["F", "2b", 0, 0.5, 0.3502], ["F", "4c", 0.2376, 0, 0.5139], ["F", "4d", 0, 0.3299, 0.8682]]}}, "values": {"formation_energy_eV_per_atom": -3.015, "energy_above_hull_meV_per_atom": 38, "cohesive_energy_eV_per_atom": 4.61, "band_gap_eV": 5.8, "gap_is_direct": false, "least_direct_gap_eV": 6.25, "density_g_per_cm3": 4.21, "volume_Å3_per_atom": 18.45, "magnetic_order": "none", "formation_energy_with_spin_orbit_eV_per_atom": -2.985, "band_gap_with_spin_orbit_eV": 5.52, "least_direct_gap_with_spin_orbit_eV": 5.97, "dimensions_of_bonding": 3, "is_polar": true, "nearest_neighbours_Å": {"Si–F": 1.61, "Tl–F": 2.79}, "neighbours": {"Tl": "8 F at 2.79 to 3.23 Å", "Si": "5 F (1 at 1.61, 2 at 1.62 and 2 at 1.68 Å) [SiF₅ trigonal bipyramid]", "F1": "1 Si at 1.61 Å and 2 Tl at 3.23 Å", "F2": "1 Si at 1.68 Å and 2 Tl at 2.79 and 2.91 Å", "F3": "1 Si at 1.62 Å and 1 Tl at 2.86 Å (Si–F–Tl 138°)"}, "shortest_distances_of_other_pairs_Å": {"Tl–Si": 3.93}, "lowest_mixture_of_other_formulas": [{"formula": "Tl2SiF6", "space_group": "Fm-3m", "share_of_atoms": 0.643, "formation_energy_eV_per_atom": -2.872, "structure_is_from": "the Materials Project"}, {"formula": "SiF4", "space_group": "I-43m", "share_of_atoms": 0.357, "formation_energy_eV_per_atom": -3.381, "structure_is_from": "the Materials Project"}], "energy_above_that_mixture_meV_per_atom": 38}, "notes_on_the_results": {"notes": ["Through its 8 F, Tl shares edges with 2 Tl and 2 Si, and corners with 2 Tl and 4 Si. Through its 5 F, Si shares edges with 2 Tl, and corners with 4 Tl.", "No moments survive from a start with parallel spins.", "The band gap is indirect, from the zone-boundary point k = (0, 0.5, 0.5) to the zone-boundary point k = (0.5, 0.5, 0). The least direct gap lies at the zone-boundary point k = (0.5, 0.5, 0). Here k is in the reciprocal axes of the conventional cell."]}, "run_times": {"relaxation_and_ground_state": ["The learned potential PET-MAD, first guess at the structure, which DFT may not use (7 atoms): 20 s on 4 vCPUs (Intel Xeon).", "Our DFT code, r²SCAN single point, 2 runs (7 atoms): 5 s (48 k-points) and 12 s (72 k-points, spin-polarised) on 4 vCPUs (Intel Xeon).", "Our DFT code, r²SCAN relaxation (7 atoms, 72 k-points, 7 steps): 15 s on 4 vCPUs (Intel Xeon).", "Our DFT code, r²SCAN relaxation (7 atoms, 360 k-points, 2 steps): 10 s on 16 vCPUs (Intel Xeon).", "Our DFT code, r²SCAN single point with band energies, 2 runs (7 atoms, 72 k-points): 8 s (bands at 10 k-points) and 22 s (bands at 102 k-points) on 4 vCPUs (Intel Xeon).", "Our DFT code, r²SCAN+SOC single point with band energies (7 atoms, 48 k-points, bands at 11 k-points): 12 s on 4 vCPUs (Intel Xeon).", "Our DFT code, r²SCAN+SOC single point with band energies (7 atoms, 48 k-points, with a search for the band edges over many further k-points): 8 s on 16 vCPUs (Intel Xeon).", "Together these used 11 vCPU-minutes."]}}